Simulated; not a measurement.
{"formula": "Zr3ZnC2", "space_group": "P6_3/mmc", "property": "electric field gradients and quadrupole couplings", "method": {"name": "r²SCAN", "program": "dft", "known_error": "In our tests on 74 crystals, 83 quadrupole couplings of various elements lay typically 10% from the measured ones, and within 25% four times in five, though small ones can be far off."}, "notes": ["The gradients are for atoms at rest. Vzz is the tensor's principal value of largest size. A coupling is the size of eQVzz/h, for the isotope's tabulated quadrupole moment Q (Stone, IAEA, INDC(NDS)-0833, 2021). A site's number counts its element's sites in the structure's order."], "caution": "Some of these results are doubtful; see the notes after them.", "structure": {"cell": {"a": 3.335, "c": 19.677}, "sites": [["Zr", "2a", 0, 0, 0], ["Zr", "4f", "1/3", "2/3", 0.1326], ["Zn", "2b", 0, 0, 0.25], ["C", "4f", "1/3", "2/3", 0.572]], "relaxed_in": "r²SCAN", "starting_structure": "a calculated one from the Open Quantum Materials Database"}, "values": {"sites": {"Zr1": {"Vzz_1e21_V_per_m2": -0.98, "asymmetry": 0.0, "isotope": "91Zr", "quadrupole_coupling_size_MHz": 4.17, "highest_NQR_line_MHz": 1.25}, "Zr2": {"Vzz_1e21_V_per_m2": 5.43, "asymmetry": 0.0, "isotope": "91Zr", "quadrupole_coupling_size_MHz": 23.1, "highest_NQR_line_MHz": 6.94}, "Zn": {"Vzz_1e21_V_per_m2": -11.3, "asymmetry": 0.0, "Vzz_axis": "along c", "isotope": "67Zn", "quadrupole_coupling_size_MHz": 33.2, "highest_NQR_line_MHz": 9.96}, "C": {"Vzz_1e21_V_per_m2": 0.34, "asymmetry": 0.0}}}, "ground_state": {"method": "r²SCAN", "program": "dft", "energy_above_hull_meV_per_atom": 65, "magnetic_order": "none"}, "notes_on_the_results": {"notes": ["At Zr1, Zr2 and C, a coarser mesh of k-points may change the gradient by up to a quarter, or by 0.04 × 10²¹ V/m² where it is small."]}, "run_times": {"this_property": ["r²SCAN single point with electric field gradients (12 atoms, 1,444 k-points): 12 s on 16 vCPUs (AMD EPYC).", "r²SCAN single point with electric field gradients (12 atoms, 675 k-points): 7 s on 4 vCPUs (AMD EPYC).", "Together these used 3.7 vCPU-minutes."]}}